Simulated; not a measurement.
{"formula": "Cs2V2O5", "space_group": "C2/m", "property": "orbital make-up of the electronic states", "method": {"name": "r²SCAN+U (U = 1 eV on V), with Löwdin's projections of the states", "program": "our DFT code", "known_error": "In our tests on eleven compounds of Cr to Ni, VASP's U, which acts on other orbitals than our DFT code's, gave the d states 1 to 9 points more of the valence edge, in one made the lowest empty state another band's, and moved the d states' centre up by up to 0.4 eV and the anion's p down by up to 0.6 in the five where those were compared, while another choice of orbitals often changes a share by 10 to 60% of itself."}, "notes": ["Our DFT code projects the states on free atoms' orbitals, made orthogonal by Löwdin's method, and our own script averages over energy, so counts and shares are approximate.", "A shell's centre is the mean energy of the middle 80% of its filled states, over all its element's atoms, and its marks are the means around their 10% and 90% points. Its count includes its share of the bonds, so a formally empty shell has one too.", "What a shell has below the lowest energy that is counted, as in the 2s bands of N, O and F, is left out, so its count can be short.", "Energies are from the valence-band top, and states are counted down to −12 eV, or −17 for Cs 5p. A shell may have gaps between its marks, so its centre is a mean and needn't be a level. Weight in a distant band can pull a mark far out, and the centre too.", "The U lowers the filled states of the shell that it acts on and raises the empty ones, so these figures depend on its size.", "The shares of the highest filled and the lowest empty state are means over any states that are degenerate with them. Those within 0.3 eV can differ, since a flatter band nearby can outweigh that state.", "The rest of the states lies in shells that aren't named, such as most elements' outer s, or in no orbital, as between the atoms. Most metals' empty p shells aren't projected on, so their neighbours' counts and shares take in part of that weight.", "The empty d shell of Cs isn't projected on, so the other atoms' shares take in part of that weight.", "These states are calculated without spin–orbit coupling, which would split Cs 5p.", "The remaining notes are on the crystal's structure and ground state.", "r²SCAN+U can choose the wrong magnetic order, or give one to a crystal that really has none.", "A U can give moments to a compound with one d electron that really has none, as it does the metal SrVO₃, and VO₂, whose ions really pair."], "caution": "The crystal's structure or ground state is in some doubt; see the notes after the results.", "values": {"filled_shells": {"Cs 5p": {"electrons_per_atom": 5.9, "centre_eV": -8.89, "lower_mark_eV": -9.5, "upper_mark_eV": -7.8}, "V 3d": {"electrons_per_atom": 3.0, "centre_eV": -3.64, "lower_mark_eV": -5.7, "upper_mark_eV": -0.1}, "O 2p": {"electrons_per_atom": 5.0, "centre_eV": -3.96, "lower_mark_eV": -5.6, "upper_mark_eV": -2.5}}, "shares_within_0.3_eV_of_the_valence_band_top_percent": {"V 3d": 74, "O 2p": 24, "the rest": 3}, "shares_within_0.3_eV_of_the_conduction_band_bottom_percent": {"V 3d": 74, "O 2p": 20, "the rest": 6}, "shares_of_the_highest_filled_state_percent": {"V 3d": 68, "O 2p": 31, "the rest": 1}, "shares_of_the_lowest_empty_state_percent": {"V 3d": 75, "O 2p": 20, "the rest": 5}}, "structure": {"cell": {"a": 11.048, "b": 3.883, "c": 7.513, "beta": 102.24}, "sites": [["Cs", "4i", 0.3995, 0, 0.6647], ["V", "4i", 0.1482, 0, 0.9143], ["O", "2a", 0, 0, 0], ["O", "4i", 0.1233, 0, 0.6879], ["O", "4i", 0.3211, 0, 0.0274]], "relaxed_in": "r²SCAN+U (U = 1 eV on V)", "starting_structure": "a calculated one from the Open Quantum Materials Database"}, "ground_state": {"method": "r²SCAN+U", "program": "our DFT code", "energy_above_hull_meV_per_atom": 44, "magnetic_order": "antiferromagnetic"}, "notes_on_the_results": {"notes": ["The highest energy at which Cs 5p holds most of the states is −8.20 eV, and the next band begins 1.70 eV above that.", "The remaining notes are on the crystal's structure and ground state.", "The electrons with a U may settle in several states, and this is the lowest that a search found in this cell."]}, "run_times": {"this_property": ["Our DFT code, r²SCAN+U single point with density of states (18 atoms, 84 k-points, 672-point k-mesh for the density of states, spin-polarised): 2.7 min on 16 vCPUs (Intel Xeon)."]}}